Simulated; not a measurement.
{"formula": "NiIr", "space_group": "P-6m2", "property": "relaxed structure and formation energy", "method": {"name": "r²SCAN", "program": "our DFT code", "known_error": "On magnetic metals in our tests, it missed measured formation enthalpies by 0.08 eV per atom and volumes by 2% on average. Its competing phases and elements may have used any of our builds. Put on one zero, their energies agreed within 0.13 meV per atom in nine of ten, but about one magnetic run in fifty ended in another state."}, "notes": ["A learned potential took the relaxation's first steps, and DFT finished it. No distortion of lower symmetry was looked for, except any that an order of spins or orbitals brings, so the crystal may be unstable against one.", "The values with spin–orbit coupling rest on a further run, with no atom moved and the spins started along c. All the others leave it out. In our tests on six compounds, our DFT code and VASP differed by 0.01 eV per atom on average in the coupling's effect on the formation energy.", "The hull is built from a list of measured and predicted phases of these elements, in the same method. Most of those were relaxed by a learned potential and then loosely by DFT, which in a few left the potential's cell as it was.", "In our tests the cohesive energies of 22 transition metals missed by 0.4 eV per atom on average, and a compound carries its elements' errors in proportion.", "The states at the Fermi level are averaged over about 0.1 eV.", "The formation energy is relative to ferromagnetic fcc Ni and fcc Ir.", "r²SCAN can give a metal moments that are too large, or that the real one lacks, and can choose the wrong order."], "structure": {"cell": {"a": 2.663, "c": 4.168}, "sites": [["Ni", "1a", 0, 0, 0], ["Ir", "1d", "1/3", "2/3", 0.5]], "relaxed_in": "r²SCAN", "before_relaxation": {"source": "a calculated one from the Alexandria database", "space_group": "P-6m2", "cell": {"a": 2.687, "c": 4.154}, "sites": [["Ni", "1a", 0, 0, 0], ["Ir", "1d", "1/3", "2/3", 0.5]]}}, "values": {"formation_energy_eV_per_atom": 0.051, "energy_above_hull_meV_per_atom": 72, "cohesive_energy_eV_per_atom": 5.84, "band_gap_eV": 0.0, "states_at_fermi_level_per_eV_per_atom": 1.16, "unenhanced_sommerfeld_coefficient_mJ_per_K2_per_mol_of_atoms": 2.73, "density_g_per_cm3": 16.28, "volume_Å3_per_atom": 12.79, "magnetic_order": "ferromagnetic", "kind_of_order_is_decided_in_this_method": true, "net_moment_μB_per_formula_unit": 1.6, "formation_energy_with_spin_orbit_eV_per_atom": 0.039, "band_gap_with_spin_orbit_eV": 0.0, "states_at_fermi_level_with_spin_orbit_per_eV_per_atom": 1.22, "dimensions_of_bonding": 3, "is_polar": false, "nearest_neighbours_Å": {"Ni–Ir": 2.59}, "neighbours": {"Ni": "6 Ir at 2.59 Å and 6 Ni at 2.66 Å [anticuboctahedron]", "Ir": "6 Ni at 2.59 Å and 6 Ir at 2.66 Å [anticuboctahedron]"}, "lowest_mixture_of_other_formulas": [{"formula": "NiIr2", "space_group": "Immm", "share_of_atoms": 0.75, "formation_energy_eV_per_atom": -0.007, "structure_is_from": "Alexandria"}, {"formula": "Ni", "share_of_atoms": 0.25}], "energy_above_that_mixture_meV_per_atom": 56}, "notes_on_the_results": {"notes": ["The crystal lies 72 meV per atom above another structure of this formula, one from Alexandria in space group I4_1/amd. That structure has a formation energy of −0.021 eV per atom and 12.4 Å³ per atom, and is listed with 4 atoms in its primitive cell. On its own mesh of k-points, that structure's gap is zero in r²SCAN.", "The relaxed crystal is itself among the listed phases, one built by analogy with a form of CoIr."]}, "run_times": {"relaxation_and_ground_state": ["The learned potential PET-OMat, first guess at the structure, which DFT may not use (2 atoms): 13 s on 4 vCPUs (Intel Xeon).", "Our DFT code, r²SCAN single point, 12 runs: from 4 s (2 atoms, 2,560 k-points, light settings) to 51 s (4 atoms, 1,500 k-points, spin-polarised, light settings) on 4 vCPUs (Intel Xeon), summing to 3.5 min.", "Our DFT code, r²SCAN single point, 2 runs (8 atoms, 768 k-points, spin-polarised, light settings): 14 to 30 s each on 16 vCPUs (Intel Xeon).", "Our DFT code, r²SCAN relaxation, 5 runs: from 10 s (2 atoms, 4,332 k-points, 6 steps) to 31 s (4 atoms, 980 k-points, spin-polarised, 7 steps) on 4 vCPUs (Intel Xeon), summing to 1.7 min.", "Our DFT code, r²SCAN relaxation, 6 runs (spin-polarised): from 13 s (4 atoms, 768 k-points, 5 steps) to 54 s (4 atoms, 4,096 k-points, 6 steps) on 16 vCPUs (Intel Xeon), summing to 2.5 min.", "Our DFT code, r²SCAN single point with band energies (2 atoms, 10,000 k-points, bands at 605 k-points, spin-polarised): 25 s on 4 vCPUs (Intel Xeon).", "Our DFT code, r²SCAN single point with density of states (2 atoms, 6,776 k-points, spin-polarised): 21 s on 4 vCPUs (Intel Xeon).", "Our DFT code, r²SCAN+SOC single point with density of states (2 atoms, 6,776 k-points): 17 s on 16 vCPUs (Intel Xeon).", "Together these used 82 vCPU-minutes."]}}